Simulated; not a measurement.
{"formula": "Gd4OsCl4", "space_group": "C2/c", "property": "electric field gradients and quadrupole couplings", "method": {"name": "r²SCAN+rVV10", "program": "dft", "known_error": "These runs use the DFT code's usual PAW data, as the ground state did."}, "notes": ["The gradients are for atoms at rest. Vzz is the tensor's principal value of largest size. A coupling is the size of eQVzz/h, for the isotope's tabulated quadrupole moment Q (Stone, IAEA, INDC(NDS)-0833, 2021). A site's number counts its element's sites in the structure's order.", "Spin–orbit coupling is left out, which can move the gradients at and beside Gd and Os. In our tests it moved some heavy elements' by next to nothing, and Bi's in Bi₂Se₃ by over half.", "The gradient at Gd1 and Gd2 is less sure than the known error says: in our tests on three metals, Gd's was 0.4 to 1.6 times the measured one.", "We haven't compared a gradient at Os with measurement, so the known error doesn't cover it.", "The gradients are those of the magnetic state, whose order, uneven filling of the orbitals or slight distortion can give a site a gradient or an asymmetry that the structure's symmetry forbids. Where it makes a site's atoms differ, the largest is given. An NQR line leaves out the hyperfine field of that order, which would split it.", "The remaining notes are on the crystal's structure and ground state.", "A non-collinear magnetic order, of which none was calculated, may be lower.", "r²SCAN+rVV10 can choose the wrong magnetic order, or give one to a crystal that really has none."], "caution": "The crystal's structure or ground state is in some doubt; see the notes after the results.", "values": {"sites": {"Gd1": {"Vzz_1e21_V_per_m2": 13.1, "asymmetry": 0.65, "isotope": "155Gd", "quadrupole_coupling_size_MHz": 403, "highest_NQR_line_MHz": 215}, "Gd2": {"Vzz_1e21_V_per_m2": 11.1, "asymmetry": 0.69, "isotope": "155Gd", "quadrupole_coupling_size_MHz": 340, "highest_NQR_line_MHz": 183}, "Os": {"Vzz_1e21_V_per_m2": 14.4, "asymmetry": 0.12, "Vzz_axis": "along c", "isotope": "189Os", "quadrupole_coupling_size_MHz": 300, "highest_NQR_line_MHz": 150}, "Cl1": {"Vzz_1e21_V_per_m2": 3.27, "asymmetry": 0.48, "isotope": "35Cl", "quadrupole_coupling_size_MHz": 6.47, "highest_NQR_line_MHz": 3.35}, "Cl2": {"Vzz_1e21_V_per_m2": 2.78, "asymmetry": 0.59, "isotope": "35Cl", "quadrupole_coupling_size_MHz": 5.49, "highest_NQR_line_MHz": 2.9}}}, "structure": {"cell": {"a": 12.259, "b": 12.07, "c": 6.515, "beta": 90.3}, "sites": [["Gd", "8f", 0.0771, 0.1838, 0.4879], ["Gd", "8f", 0.1813, 0.0776, 0.007], ["Os", "4e", 0, 0.9942, 0.25], ["Cl", "8f", 0.1189, 0.3018, 0.0919], ["Cl", "8f", 0.1992, 0.3846, 0.593]], "relaxed_in": "r²SCAN+rVV10", "starting_structure": "a guess, made by putting other elements into another crystal's structure, and relaxing or resizing it with learned potentials"}, "ground_state": {"method": "r²SCAN+rVV10", "program": "dft", "energy_above_hull_meV_per_atom": 0, "magnetic_order": "antiferromagnetic", "kind_of_order_is_decided_in_this_method": false}, "notes_on_the_results": {"notes": ["By Löwdin's projections in the DFT code, Os's d orbitals hold 6.93 electrons, and dxy + dx²−y² − (dxz + dyz)/2 − dz² is +0.02, with z along the axis of Vzz. These counts move charge from anions to cations, so they compare only between sites with like neighbours, and to about 0.03 electron. A positive imbalance makes Vzz more positive, but uneven p orbitals, which aren't counted, often outweigh it.", "The remaining notes are on the crystal's structure and ground state.", "The magnetic order is undecided, since the lowest states are too close to rank with confidence.", "The gap depends on the order: in r²SCAN+rVV10 and on the same k-points, another state, with a net moment of 7.0 μB per formula unit, has a gap that is 0.17 eV narrower.", "At its size, the gap in r²SCAN+rVV10 is typically 20 to 40% too narrow, by our tests, and can be under half the real one."]}, "run_times": {"this_property": ["r²SCAN+rVV10 single point with electric field gradients (18 atoms, 96 k-points, spin-polarised): 1.7 min on 16 vCPUs (Intel Xeon).", "r²SCAN+rVV10 single point (18 atoms, 96 k-points, spin-polarised): 5.3 min on 16 vCPUs (Intel Xeon).", "Together these used 1.9 vCPU-hours."]}}